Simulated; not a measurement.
{"step": "CH3C(CH3)NH2* → CH3C(CH3)NH* + H*", "face": "Rh(111)", "about": "Part of a network of reactions for the thermal atomic layer deposition of Rh on itself. The slab was cut from the crystal at rev-vdW-DF2's lattice (a = 3.811 Å), and is 6.6 Å thick, with its lowest 50% of atoms held. In rev-vdW-DF2's tests of this slab with Cl, CO and an adatom, a finer k-mesh than the energies' moved an energy of adsorption by up to 0.01 eV (0.6%), a wider cell (where the site was the same) by 0.04 eV (2.1%), and more held layers by 0.06 eV (3.0%), where the percentages are of those energies' mean size. The clean slab has no moment in rev-vdW-DF2, but r²SCAN+rVV10 has a magnetic state that is 3 meV an atom lower, which isn't used.", "method": "Plane-wave PAW DFT in our DFT code. rev-vdW-DF2 made the structures and vibrations, from starts that learned potentials proposed, and r²SCAN+rVV10, optB88-vdW and RPBE are single points on those structures. optB88-vdW is close kin to rev-vdW-DF2, so their agreement shows little, and RPBE has no dispersion, so it binds large fragments too weakly. A star marks what is adsorbed. Each fragment is alone in its cell on a clean face, where a film that grows is crowded and rough. Energies are electronic, with no zero-point energy unless they say so. The slab is Rh64, with its lowest 32 atoms held, in a cell of 1.01 nm² by 25 Å, with a dipole correction. Its k-mesh is 2×2 shifted for structures and 3×3 shifted for energies, which are extrapolated from a Gaussian smearing of 0.2 eV. Each energy had a search for lower electronic states. rev-vdW-DF2's also tested for a magnet, and the other methods have spin only where it found one. Wavenumbers are with the slab held still, so by the reduced mass the stretch of a bond to one of its atoms is too low, by up to about half where that atom is much the lighter. Reactants and products are each at their lowest found, and apart, from runs that aren't among those timed here. Atoms count as bonded within 1.22 times the sum of their covalent radii plus 0.1 Å, and hollows of different stacking aren't told apart.", "search": "The learned potential PET-MAD began 18 scans and 40 guesses with the bonds half made, and refined the lowest, which it also tried at 24 other places. Another learned potential climbed from 32 copies of the lowest tops. DFT tried 4 of the lowest paths, and a lower one may exist. Moves between sites and conformers are taken to be faster than the step. One calculator jumped between all these structures, which is the likely cause of any warning on its trajectory's energy.", "known_errors": ["Against 15 barriers of small molecules on Ru, Rh, Ir and NiAl, derived from measurements (three are those of functionals that match molecular beams, one of them RPBE), the mean absolute error was 0.41 eV (46% of the mean size) in rev-vdW-DF2, 0.50 (55%) in r²SCAN+rVV10, 0.35 (39%) in optB88-vdW and 0.16 (18%) in RPBE. On average rev-vdW-DF2 put the 7 from the gas 0.56 eV (77%) too low, the 5 splittings on the surface 0.29 eV (31%) too low and the 3 recombinations 0.28 eV (22%) too high. In rev-vdW-DF2, 29 differences between them of over 0.2 eV (0.87 on average) were 58% off, and 86% had the right sign. So rev-vdW-DF2 missed our pass mark (0.2 eV and 25%, with differences under 50% off and 85% right in sign). RPBE met it. Trends between faces are barely tested. No measured case had a halogen, a precursor or a large ligand, or was on Mo or a silicide.", "A random 162 steps were searched again on PET-MAD alone, about three times as hard and from another seed. In rev-vdW-DF2 its top was over 0.1 eV lower (about 14% of a typical barrier) in 24, and that much higher in 11. Only 10 of the lower ones were converged saddles that lead to the products, and those were at most 0.5 eV lower.", "As a test of the program alone, VASP made r²SCAN+rVV10 single points on the same structures for 1099 steps of smaller fragments without spin. Its barriers differed from our DFT code's by a mean 0.004 eV (0.6% of their mean size), and by at most 0.03."], "outcome": "The top is a saddle that was converged on DFT's forces, with a negative curvature along its mode. DFT relaxations from its two sides gave the structures before and after it. Those could stop at 0.05 eV/Å, so either may be a shelf and no true minimum.", "top_above_the_reactants_eV": {"rev-vdW-DF2": 1.21, "r²SCAN+rVV10": 1.23, "optB88-vdW": 1.28, "RPBE": 1.36, "range": "0.15 eV, 12% of their mean size (0.07 eV without RPBE)"}, "reaction_energy_eV": {"rev-vdW-DF2": -0.06, "r²SCAN+rVV10": -0.12, "optB88-vdW": 0.02, "RPBE": 0.09, "range": "0.21 eV, of values near zero (0.14 eV without RPBE)", "signs": "differ, but only by RPBE's"}, "rates": {"about": "By transition-state theory, at kT/h over the highest in free energy of the top and the two sides, with no tunnelling, diffusion or count of equivalent paths. Where two fragments meet, a constant is per site, and is to be multiplied by both coverages. The adsorbate's atoms vibrate harmonically on a rigid slab, with imaginary modes and those under 50 cm⁻¹ raised to that, which understates the entropy of what is loosely bound.", "°C": [200, 300, 400], "forward": {"rev-vdW-DF2_zero_point_change_to_the_top_eV": -0.2, "rev-vdW-DF2_prefactor_over_the_top_at_300_°C_per_s": "4.4e+12", "log10_rate_constant_per_s": {"rev-vdW-DF2": [1.9, 3.8, 5.2], "r²SCAN+rVV10": [1.6, 3.6, 5.0], "optB88-vdW": [1.0, 3.1, 4.6], "RPBE": [0.2, 2.4, 4.0], "range": [1.7, 1.4, 1.2], "range_without_RPBE": [0.9, 0.7, 0.6]}}, "backward": {"rev-vdW-DF2_zero_point_change_to_the_top_eV": -0.01, "rev-vdW-DF2_prefactor_over_the_top_at_300_°C_per_s": "1.2e+13", "log10_rate_constant_per_s": {"rev-vdW-DF2": [-0.4, 2.0, 3.7], "r²SCAN+rVV10": [-1.3, 1.3, 3.1], "optB88-vdW": [-0.4, 2.0, 3.7], "RPBE": [-0.5, 1.9, 3.6], "range": [0.9, 0.7, 0.6], "range_without_RPBE": [0.9, 0.7, 0.6]}}}, "in_rev-vdW-DF2": {"apart": {"CH3C(CH3)NH2*": "C to 1 Rh; N to 1 Rh", "CH3C(CH3)NH*": "C to 1 Rh; N to 2 Rh", "H*": "H to 3 Rh"}, "along_the_path": {"before": {"eV_against_the_top_on_the_structures_mesh": -1.18, "parting_N10–H11_Å": 1.03, "bonded": "C to 1 Rh; N to 1 Rh"}, "top": {"eV_against_the_top_on_the_structures_mesh": 0.0, "parting_N10–H11_Å": 1.43, "bonded": "C to 1 Rh; N to 2 Rh; H to 1 Rh"}, "after": {"eV_against_the_top_on_the_structures_mesh": -1.24, "parting_N10–H11_Å": 3.03, "bonded": "C to 1 Rh; N to 2 Rh; H to 3 Rh"}}, "at_the_top": {"bonds_to_the_slab_Å": {"C5–Rh(s)": [2.1], "N10–Rh(s)": [2.16, 2.16], "H11–Rh(s)": [1.65]}, "own_bonds_Å": {"C1–C5": 1.52, "C5–C6": 1.52, "C5–N10": 1.47}, "bader_charge_e": -0.11, "bader_charges_e": {"C1": 0.01, "C5": 0.23, "C6": 0.01, "N10": -0.92}, "work_function_eV": {"clean": 5.43, "with_it": 4.47}, "d_band_centre_of_the_bonded_atoms_when_clean_eV": -1.77, "largest_move_of_a_slab_atom_Å": 0.13, "wavenumbers_cm-1": "1156i 88 136 147 223 234 242 275 370 425 436 538 568 769 865 903 913 958 1048 1125 1140 1187 1331 1348 1391 1403 1412 1420 1788 2852 2860 2896 2907 3010 3014 3249", "structure_Å": "C1 0.00 0.00 2.85; H2 0.18 -0.95 2.31; H3 -0.43 -0.26 3.84; H4 0.97 0.49 3.02; C5 -0.94 0.93 2.10; C6 -1.16 2.21 2.89; H7 -1.85 2.91 2.38; H8 -1.59 1.98 3.88; H9 -0.21 2.74 3.04; N10 -2.19 0.24 1.75; H11 -3.26 1.19 1.76; H12 -2.62 -0.33 2.49; Rh(s) -0.39 1.27 0.10; Rh(s) -1.80 -1.07 0.07; Rh(s) -3.18 1.25 0.12"}}, "run_times": ["a search for a fragment's poses with the learned potential PET-MAD (76 atoms): 444 s on 16 vCPUs (AMD EPYC).", "a search for a step's saddles with the learned potential PET-MAD (76 atoms): 821 s on 16 vCPUs (AMD EPYC).", "rev-vdW-DF2 search for a saddle and its ends in our DFT code, with the learned potential PET-MAD choosing the steps, 2 runs (76 atoms): 530 to 1,181 s each on 16 vCPUs (AMD EPYC).", "rev-vdW-DF2 relaxation of a slab in our DFT code (64 atoms): 27 s on 16 vCPUs (AMD EPYC).", "rev-vdW-DF2 single point on a slab in our DFT code, with a search for lower electronic states, 3 runs (64 to 76 atoms): 18 to 398 s each on 16 vCPUs (AMD EPYC).", "r²SCAN+rVV10 single point on a slab in our DFT code, with a search for lower electronic states, 2 runs (64 to 76 atoms): 101 to 261 s each on 16 vCPUs (AMD EPYC).", "optB88-vdW single point on a slab in our DFT code, with a search for lower electronic states, 2 runs (64 to 76 atoms): 40 to 87 s each on 16 vCPUs (AMD EPYC).", "RPBE single point on a slab in our DFT code, with a search for lower electronic states, 2 runs (64 to 76 atoms): 29 to 69 s each on 16 vCPUs (AMD EPYC).", "searches for saddles and their ends with a learned potential, and not DFT (76 atoms): 23 s on one shared H100.", "rev-vdW-DF2 force constants of an adsorbate by finite differences in our DFT code, 2 runs (76 atoms): 687 to 773 s each on 16 vCPUs (AMD EPYC)."]}